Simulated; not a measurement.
{"formula": "Ca2Ge", "space_group": "Pnma", "property": "infrared spectrum", "method": {"name": "r²SCAN, from the harmonic vibrations at Γ and the Born charges", "program": "dft", "known_error": "In our tests of r²SCAN on 200 measured infrared and Raman lines of 41 crystals, half of the frequencies were within 1.6% and nine in ten within 7%, soft ones worst, but no intensity was compared with a measurement."}, "notes": ["By symmetry, the optical modes are 6Ag + 3B1g + 6B2g + 3B3g, seen in Raman spectra alone; 5B1u + 2B2u + 5B3u, seen in infrared spectra alone; and 3Au, seen in neither.", "The lines are at their harmonic, transverse frequencies. Stability away from Γ wasn't calculated. Intensities are areas, averaged over directions and for a mole of the formula as it's written. A relative one has the largest as 100, and is null where symmetry forbids the line. Brackets give the direction of the field that is absorbed. Only the main shares of the kinetic energy are given. A line with no motion named may still stretch bonds."], "structure": {"cell": {"a": 7.654, "b": 4.832, "c": 9.015}, "sites": [["Ca", "4c", 0.0188, 0.25, 0.1768], ["Ca", "4c", 0.1531, 0.25, 0.5757], ["Ge", "4c", 0.2536, 0.25, 0.8966]], "relaxed_in": "r²SCAN", "starting_structure": "a calculated one from the Materials Project"}, "values": {"infrared_active_lines": 12, "strongest_line_cm-1": 133, "its_intensity_km_per_mol": 309, "total_intensity_km_per_mol": 1098, "highest_polar_longitudinal_frequency_cm-1": 227, "lines": [{"frequency_cm-1": 74, "symmetry": "Au", "relative_intensity": null, "raman_active": false, "kinetic_energy": "Ge 69%, Ca 31%"}, {"frequency_cm-1": 80, "symmetry": "B1u (∥ c)", "relative_intensity": 8, "raman_active": false, "kinetic_energy": "Ca 52%, Ge 48%"}, {"frequency_cm-1": 89, "symmetry": "Ag", "relative_intensity": null, "raman_active": true, "kinetic_energy": "Ge 61%, Ca 39%"}, {"frequency_cm-1": 94, "symmetry": "B3u (∥ a)", "relative_intensity": 21, "raman_active": false, "kinetic_energy": "Ca 69%, Ge 31%"}, {"frequency_cm-1": 95, "symmetry": "B1g", "relative_intensity": null, "raman_active": true, "kinetic_energy": "Ca 54%, Ge 46%", "motion": "stretches Ca–Ge"}, {"frequency_cm-1": 101, "symmetry": "B3g", "relative_intensity": null, "raman_active": true, "kinetic_energy": "Ge 82%, Ca 18%"}, {"frequency_cm-1": 112, "symmetry": "Ag", "relative_intensity": null, "raman_active": true, "kinetic_energy": "Ca 64%, Ge 36%"}, {"frequency_cm-1": 121, "symmetry": "B2g", "relative_intensity": null, "raman_active": true, "kinetic_energy": "Ca 57%, Ge 43%"}, {"frequency_cm-1": 123, "symmetry": "Ag", "relative_intensity": null, "raman_active": true, "kinetic_energy": "Ge 59%, Ca 41%"}, {"frequency_cm-1": 127, "symmetry": "Au", "relative_intensity": null, "raman_active": false, "kinetic_energy": "Ca 89%"}, {"frequency_cm-1": 133, "symmetry": "B2u (∥ b)", "relative_intensity": 100, "raman_active": false, "kinetic_energy": "Ca 63%, Ge 37%", "motion": "stretches Ca–Ge"}, {"frequency_cm-1": 133, "symmetry": "B2g", "relative_intensity": null, "raman_active": true, "kinetic_energy": "Ge 57%, Ca 43%"}, {"frequency_cm-1": 133, "symmetry": "B1g", "relative_intensity": null, "raman_active": true, "kinetic_energy": "Ca 53%, Ge 47%"}, {"frequency_cm-1": 133, "symmetry": "B1u (∥ c)", "relative_intensity": 19, "raman_active": false, "kinetic_energy": "Ge 55%, Ca 45%"}, {"frequency_cm-1": 135, "symmetry": "Ag", "relative_intensity": null, "raman_active": true, "kinetic_energy": "Ca 82%, Ge 18%"}, {"frequency_cm-1": 137, "symmetry": "B3g", "relative_intensity": null, "raman_active": true, "kinetic_energy": "Ca 96%"}, {"frequency_cm-1": 138, "symmetry": "B3u (∥ a)", "relative_intensity": 78, "raman_active": false, "kinetic_energy": "Ca 62%, Ge 38%", "motion": "stretches Ca–Ge"}, {"frequency_cm-1": 142, "symmetry": "B2g", "relative_intensity": null, "raman_active": true, "kinetic_energy": "Ge 65%, Ca 35%"}, {"frequency_cm-1": 157, "symmetry": "B3u (∥ a)", "relative_intensity": 7, "raman_active": false, "kinetic_energy": "Ca 55%, Ge 45%"}, {"frequency_cm-1": 158, "symmetry": "B1u (∥ c)", "relative_intensity": 70, "raman_active": false, "kinetic_energy": "Ca 66%, Ge 34%", "motion": "stretches Ca–Ge"}, {"frequency_cm-1": 170, "symmetry": "B2g", "relative_intensity": null, "raman_active": true, "kinetic_energy": "Ca 86%"}, {"frequency_cm-1": 173, "symmetry": "B3u (∥ a)", "relative_intensity": 12, "raman_active": false, "kinetic_energy": "Ca 68%, Ge 32%"}, {"frequency_cm-1": 179, "symmetry": "B2g", "relative_intensity": null, "raman_active": true, "kinetic_energy": "Ca 85%"}, {"frequency_cm-1": 199, "symmetry": "Au", "relative_intensity": null, "raman_active": false, "kinetic_energy": "Ca 80%, Ge 20%", "motion": "stretches Ca–Ge"}, {"frequency_cm-1": 201, "symmetry": "Ag", "relative_intensity": null, "raman_active": true, "kinetic_energy": "Ca 98%"}, {"frequency_cm-1": 205, "symmetry": "B2u (∥ b)", "relative_intensity": 20, "raman_active": false, "kinetic_energy": "Ca 85%, Ge 15%"}, {"frequency_cm-1": 206, "symmetry": "Ag", "relative_intensity": null, "raman_active": true, "kinetic_energy": "Ca 76%, Ge 24%", "motion": "stretches Ca–Ge"}, {"frequency_cm-1": 211, "symmetry": "B3g", "relative_intensity": null, "raman_active": true, "kinetic_energy": "Ca 87%"}, {"frequency_cm-1": 211, "symmetry": "B3u (∥ a)", "relative_intensity": 0, "raman_active": false, "kinetic_energy": "Ca 94%"}, {"frequency_cm-1": 212, "symmetry": "B1u (∥ c)", "relative_intensity": 16, "raman_active": false, "kinetic_energy": "Ca 88%"}, {"frequency_cm-1": 214, "symmetry": "B1u (∥ c)", "relative_intensity": 6, "raman_active": false, "kinetic_energy": "Ca 97%"}, {"frequency_cm-1": 225, "symmetry": "B1g", "relative_intensity": null, "raman_active": true, "kinetic_energy": "Ca 93%", "motion": "stretches Ca–Ge"}, {"frequency_cm-1": 231, "symmetry": "B2g", "relative_intensity": null, "raman_active": true, "kinetic_energy": "Ca 94%"}]}, "ground_state": {"method": "r²SCAN", "program": "dft", "energy_above_hull_meV_per_atom": 0, "magnetic_order": "none"}, "notes_on_the_results": {"notes": ["The Born charges, as means over directions and each element's atoms, are 1.88 for Ca and −3.76 for Ge.", "The remaining notes are on the crystal's structure and ground state.", "At its size, the gap in r²SCAN is typically 20 to 40% too narrow, by our tests, and can be under half the real one."]}, "run_times": {"this_property": ["r²SCAN DFPT Γ-point phonons, permittivity and Born charges with their ground state (12 atoms, 120 k-points, further k-points of its own for the field's response): 1.8 min on 16 vCPUs (AMD EPYC)."]}}